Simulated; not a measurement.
{"formula": "Ni2PtZn4", "space_group": "I4/mmm", "property": "plasma frequency and Fermi velocity", "method": {"name": "r²SCAN", "program": "The DFT code and BoltzTraP2 26.3.1", "known_error": "In our tests on 28 metals, its plasma frequencies missed the measured ones by 13% in the median and were mostly too high, most of all in the magnets Fe and FeSn, at 1.7 and 2.6 times the measured."}, "notes": ["BoltzTraP2 interpolated the bands from 10206 irreducible k-points. The sums over the Fermi surface are at 300 K, without spin–orbit coupling. The plasma frequency is Drude's, unscreened. All electrons are taken to have one mean free path λ, which isn't calculated. Correlations that make electrons heavier are left out."], "values": {"plasma_frequency_eV": 4.58, "rms_fermi_velocity_1e5_m_per_s": 5.68, "resistivity_times_mean_free_path_1e-16_ohm_m2": 15.3, "lowest_plasma_frequency_eV": 3.82, "highest_plasma_frequency_eV": 5.81, "resistivity_times_mean_free_path_along_best_axis_1e-16_ohm_m2": 9.91, "resistivity_times_mean_free_path_along_worst_axis_1e-16_ohm_m2": 21.1}, "structure": {"cell": {"a": 5.534, "c": 6.373}, "sites": [["Ni", "4c", 0, 0.5, 0], ["Pt", "2a", 0, 0, 0], ["Zn", "8f", 0.25, 0.25, 0.25]], "relaxed_in": "r²SCAN", "starting_structure": "a calculated one from the Alexandria database"}, "ground_state": {"method": "r²SCAN", "program": "dft", "energy_above_hull_meV_per_atom": 73, "magnetic_order": "none"}, "notes_on_the_results": {"notes": ["The plasma frequency is 3.82 eV in the ab plane and 5.81 along c, with a root mean square of 4.58. On their own k-mesh, these sums have 0.35 states per eV and atom at the Fermi level.", "The resistivity times λ is 21.1 × 10⁻¹⁶ Ω m² in the ab plane and 9.91 along c, with a harmonic mean of 15.3."]}, "run_times": {"this_property": ["r²SCAN single point with band energies, 2 runs (7 atoms, 432 k-points): 11 s (bands at 75 k-points) and 14 s (bands at 196 k-points) on 4 vCPUs (AMD EPYC).", "r²SCAN single point with band energies, 15 runs (7 atoms, 432 k-points): from 8 s (bands at 320 k-points) to 21 s (bands at 1,701 k-points) on 16 vCPUs, summing to 3.5 min.", "BoltzTraP2, band interpolation and Boltzmann transport, 4 runs (7 atoms, 5 bands): from 13 s (75 irreducible k-points) to 33 s (1,330 irreducible k-points) on 4 vCPUs (AMD EPYC), summing to 76 s.", "BoltzTraP2, band interpolation and Boltzmann transport, 2 runs (7 atoms, 5 bands): 66 s (3,610 irreducible k-points) and 8.9 min (10,206 irreducible k-points) on 32 vCPUs (AMD EPYC).", "Together these used 6.4 vCPU-hours."]}}